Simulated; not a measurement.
{"formula": "Mg8Au2In", "space_group": "Imm2", "property": "Bader charges", "method": {"name": "r²SCAN, with Bader's analysis of the density", "program": "our DFT code", "known_error": "In our tests on over 100 crystals, our DFT code's and VASP's mean charges of an element differed by 0.01 e in the median, and by about 0.3 e at most, in perchlorates, where our DFT code's match a calculation with all the electrons."}, "notes": ["Sites are numbered by element in the order of the structure's list, and are given only where an element's atoms differ by 0.05 e or more.", "A Bader charge is not an oxidation state: in a salt it's usually smaller, and in an alloy it also counts how the atoms share the space.", "Our own script averages the atoms' charges, and gives any maximum of the density on a bond between two like atoms of a non-metal or metalloid to those atoms.", "Electrons between the atoms, as in an electride, count as an atom's unless the density has a maximum there.", "The values leave out spin–orbit coupling."], "values": {"mean_charges_e": {"Mg": 1.42, "Au": -4.0, "In": -3.36}, "charges_of_unlike_sites_e": {"Mg1": 1.39, "Mg2": 1.44, "Mg3": 1.48, "Mg4": 1.42, "Mg5": 1.37}, "mean_basin_volumes_Å3": {"Mg": 8.1, "Au": 53.7, "In": 53.8}}, "structure": {"cell": {"a": 4.701, "b": 14.289, "c": 6.738}, "sites": [["Mg", "2a", 0, 0, 0], ["Mg", "2b", 0, 0.5, 0.2166], ["Mg", "4d", 0, 0.1673, 0.6819], ["Mg", "4d", 0, 0.2049, 0.1349], ["Mg", "4d", 0, 0.3858, 0.8278], ["Au", "4d", 0, 0.3382, 0.4336], ["In", "2a", 0, 0, 0.4298]], "relaxed_in": "r²SCAN", "starting_structure": "a calculated one from the Alexandria database"}, "ground_state": {"method": "r²SCAN", "program": "our DFT code", "energy_above_hull_meV_per_atom": 46, "magnetic_order": "none"}, "notes_on_the_results": {"notes": ["The remaining notes are on the crystal's structure and ground state.", "The crystal's relaxation began in space group C2 with 11 atoms in the primitive cell, and ended within 0.03 Å of the higher symmetry of space group Imm2."]}, "run_times": {"this_property": ["Our DFT code, r²SCAN single point with Bader charges (11 atoms, 384 k-points): 22 s on 16 vCPUs (AMD EPYC)."]}}